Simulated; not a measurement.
{"formula": "AgCd2AlTe4", "space_group": "I-42m", "property": "point defect", "of": {"defect": "Cd vacancy"}, "method": {"name": "r²SCAN+rVV10 supercell at one k-point, searched from several starting structures in PBEsol, corrected for its size, and set against HSE06's band edges", "program": "VASP 6.6.1, with our DFT code for the band edges and the permittivity, and pydefect 0.10.1 for the correction", "known_error": "This sort of defect wasn't checked systematically, but donors' levels deeper than 0.1 eV were 0.4 eV from measured ones on average, and anion vacancies' 0.6 eV; formation energies were 0.5 eV off for Schottky and Frenkel pairs, nearly all in halides, and a like calculation of neutral oxygen vacancies was 0.8 eV off."}, "notes": ["Charges from +4 to −2 were calculated, in a supercell of 48 atoms whose images lie 11.9 Å apart. There, at one mean-value k-point, away from Γ, VASP relaxed 28 defect structures with PBEsol, and then, with r²SCAN+rVV10, the best at each charge that the defect held. A relaxation stops, often at its first step in the second functional, once it is predicted to gain under 4 meV more in the first or 8 meV in the second, and that gain is counted. One that runs out of steps may have up to 50 meV left. The size correction (after Kumagai and Oba) uses a static permittivity of 9.9 to 10.2 by axis.", "At a charge of 0 or above, the vacancy's holes can bond the anions around it in many ways. So further starting structures brought those anions together, or moved one towards the empty site. The most promising new structures, if any, were also relaxed in r²SCAN+rVV10, and count where it finds them clearly lower. A still lower one isn't ruled out.", "The remaining notes are on the crystal's structure and ground state.", "r²SCAN+rVV10 puts Cu's and Ag's filled d levels too high, so such a compound's gap is typically 0.6 to 1.1 eV too narrow, and can close.", "With spin–orbit coupling a gap in r²SCAN+rVV10 is usually too narrow, so it needn't be nearer the real one than the gap without."], "caution": "Some of these results are doubtful; see the notes after them.", "structure": {"cell": {"a": 6.43, "c": 12.526}, "sites": [["Ag", "2a", 0, 0, 0], ["Cd", "4d", 0, 0.5, 0.25], ["Al", "2b", 0, 0, 0.5], ["Te", "8i", 0.2391, 0.2391, 0.3825]], "relaxed_in": "r²SCAN+rVV10", "starting_structure": "a calculated one, made by putting other elements into a structure from the Materials Project or the Crystallography Open Database and relaxing it with the learned potential PET-OMat"}, "values": {"host_band_gap_eV": 1.82, "stable_charges": [0, -1, -2], "further_charges_may_be_stable": true, "transition_levels": [{"charges": "0/-1", "above_valence_band_eV": 0.21, "below_conduction_band_eV": 1.61}, {"charges": "-1/-2", "above_valence_band_eV": 0.4, "below_conduction_band_eV": 1.42}], "formation_energy_with_fermi_level_at_valence_band_top_eV": {"+3": 2.43, "+2": 2.22, "+1": 2.06, "0": 1.88, "-1": 2.09, "-2": 2.49}, "formation_energy_with_fermi_level_in_mid_gap_eV": 0.67, "growth_for_these_energies": {"favours_the_defect": "most", "chemical_potentials_from_elements_at_0_K_eV": {"Cd": -1.03}, "in_equilibrium_with": ["elemental Te", "solid CdTe from the Materials Project"]}, "opposite_growth": {"chemical_potentials_from_elements_at_0_K_eV": {"Cd": -0.7}, "in_equilibrium_with": ["elemental Ag", "solid AgAlTe₂ from the Materials Project", "solid CdAl₂Te₄ from the Materials Project"], "adds_to_formation_energy_eV": 0.34}, "unpaired_electrons": {"0": 0, "-1": 1, "-2": 0}}, "ground_state": {"method": "r²SCAN+rVV10", "program": "our DFT code", "energy_above_hull_meV_per_atom": 1, "magnetic_order": "none"}, "notes_on_the_results": {"notes": ["Aligned by the mean electrostatic potential, HSE06's valence-band top lies 0.27 eV below r²SCAN+rVV10's, and its conduction-band bottom 0.15 eV above r²SCAN+rVV10's, whose gap is 1.40 eV with the supercell's settings. These values leave out spin–orbit coupling, which narrows the ground state's gap by 0.20 eV. Unless it is said below, a deep level stays put while those edges move, so its depth changes by that edge's shift.", "No positive state was found to be stable in the gap (though the crossing (+1/0) lies only 0.18 eV inside the valence band). At a charge of −1 the hole has a wide orbital made of the band's own states, so that hole's energy is counted from the valence-band top, and moves with it from r²SCAN to HSE06.", "At a charge of −2, its 4 nearest Te (at first 2.82 Å away) move about 0.3 Å inwards. At a charge of −1, with one unpaired electron and 43% of the atoms' spin on four Te, its 4 nearest Te (at first 2.82 Å away) move about 0.3 Å inwards. At a charge of 0, its 4 nearest Te (at first 2.82 Å away) move by 0.3 to 0.7 Å inwards, and two Te have formed a bond of 2.87 Å.", "At a charge of +2 it or the atoms near it can rearrange, but the best such structure that was found misses being stable by 0.34 eV where it comes nearest: one Te atom nearby moves 3.4 Å, into the empty site, and then has 3 Te at 2.89 to 2.97 Å.", "The following capture's numbers are only for information, and aren't settled, since a carrier has a wide orbital, which so small a cell confines. At a charge of −1 the defect can capture an electron from the conduction-band bottom, which frees 1.42 eV. The atoms then move, by 1.9 amu^½ Å in mass-weighted distance, and give 0.10 eV to phonons, so the emission peaks at 1.32 eV. Of that relaxation, 0.06 eV is the correction for the cell's size, mostly for the ions' polarisation beyond it. The motion and its forces are only those within the cell. They relax too little within the cell for the phonons' energy to be told from noise, but by a classical estimate the band is 0.17 eV wide at half its height at 300 K. As it came, that energy is 21 meV, for a Huang–Rhys factor of 4.7, which is only for information. The two states' parabolas cross 4.4 eV up, which is the classical barrier to capture without light. Any error in HSE06's gap passes into these energies.", "With the Fermi level at the conduction-band bottom, Ag on Cd's site and a distant vacancy of Ag together cost 0.5 eV less, so there this vacancy may turn into such a pair.", "With the Fermi level at the valence-band top, the formation energy is 2.98 eV at a charge of +4. By these runs that charge is never stable, and in a larger cell the defect may not keep it.", "With the Fermi level less than 0.58 eV below the conduction-band bottom its energy is below zero, so it would form until it had pushed the Fermi level back.", "At a charge of +1, where it isn't stable, the last carriers may be the band's own, which only so small a cell holds near the defect. The charge −1 is stable by only 0.09 eV, which is within this method's error, so it may not be stable at all. Only the nearest neighbours are listed, so longer bonds may be left out."]}, "run_times": {"this_property": ["Our DFT code, r²SCAN single point, 2 runs (8 atoms): 5 s (32 k-points) and 8 s (147 k-points) on 4 vCPUs.", "Our DFT code, r²SCAN single point with band energies, 3 runs (8 atoms): from 6 s (32 k-points, bands at 3 k-points) to 9 s (75 k-points, bands at 4 k-points) on 4 vCPUs, summing to 24 s.", "Our DFT code, HSE06 single point with band energies (8 atoms, 75 k-points, bands at 1 k-point): 62 s on 16 vCPUs (AMD EPYC).", "Our DFT code, r²SCAN DFPT Γ-point phonons, permittivity and Born charges with their ground state (8 atoms, 5×5×5 k-mesh, further k-points of its own for the field's response): 63 s on 16 vCPUs (AMD EPYC).", "pydefect, finite-size charge corrections, 31 runs: 2 to 4 s each on 4 vCPUs, summing to 74 s.", "Its runs, timed or not, include those on the perfect crystal, and any on an element, but not those behind its hull of competing phases."]}}